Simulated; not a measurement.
{"subject": "Diffusion of Ta along the coincidence interface of Ru(0001) with β-Si3N4(0001)", "series": ["Solutes and the host's own atoms diffusing along the coincidence interface of Ru(0001) with β-Si3N4(0001), in which the moving element changes", "Diffusion of Ta along interfaces of Ru (hcp), in which the liner or cap changes"], "method": "Plane-wave PAW r²SCAN, at a cutoff of 510 eV, with no spin–orbit coupling, zero-point energy, tunnelling or entropy. The periodic cell has 318 sites and one defect, 13.5 Å from its images. Its size is fixed, as are the atoms at its second interface, 12.5 Å away. The perfect crystal's cell has 96 sites, and meshes that are about as dense. A learned potential proposed the defect's forms and the hops between them, some of several atoms at once, from 4.5 Å into the Ru, where heights are negative, to 1.0 Å beyond the interface. The guest wasn't tried on the sites of the Si3N4 or inside that, where it may lie lower. An optimiser of ours then relaxed on r²SCAN's forces the forms that might be lowest, and the forms and saddles of the lowest routes, aiming at 0.03 eV/Å, on 2 k-points and with a Gaussian smearing of 0.25 eV. Those runs had no spin. It passed by those of the host's hops that the potential, corrected by the case's DFT results, put about 0.3 eV or more under their route's top. For some lesser hop it found only a path that stays under the route's top, and no saddle. Hops in which atoms pass from site to site in a ring round the cell were left out. Each relaxed hop was traced from end to end, in steps that move no atom by more than about 1 Å, so a short one may have no points but its ends and its top. No frequencies were calculated. Each energy is a single point on 16 k-points, with a search for lower electronic states, extrapolated from a smearing of 0.15 eV. There the program solves a few k-points and interpolates to the rest, and the search's trials take a coarser mesh. The other methods are such single points on r²SCAN's deciding structures, on 16 k-points, scaled to their own volume of Ru: PBEsol (480 eV, lengths × 0.9954) and RPBE (480 eV, lengths × 1.0116). Lengths, charges and moments are r²SCAN's. A route is a chain of hops that carries Ta on without end, at least partly along the named direction, and its migration barrier is its highest point over that defect's lowest form. A guest and its vacancy or extra atom travel together, within about half the cell's width, so routes on which they part are left out. Each activation energy counts from the lowest state in its own cell, so where the interface binds the mover it can have a higher one than the crystal and still carry more. An activation energy adds the cost of forming that defect from the lowest state of Ta in the same cell, with the host's atoms taken from or given to the perfect crystal.", "known_errors": "In random cases without a gap, a second search, twice as hard and on another potential, changed the easiest direction's value by 0.03 eV on average (2% of the mean value), and by over 0.1 eV in 4 of 32, and the other direction's by 0.02 eV on average (1% of the mean value), and by over 0.1 eV in 3 of 32. In tests, mostly of metals' grain boundaries, a new search in a cell of about twice the area changed the easiest direction's value by 0.15 eV on average (8% of the mean value), and by over 0.1 eV in 7 of 12, and the other direction's by 0.13 eV on average (6% of the mean value), and by over 0.1 eV in 3 of 11. One ordered boundary or interface at 0 K isn't a real one, which is more disordered and has many routes.", "lab_check": "This sort missed its lab check, of activation energies along wires' interfaces. Differences between liners or caps were off by 0.39 eV, or 128% of their measured size. Real liners and caps are often amorphous, and ours are crystals.", "clean_interface": {"method": "r²SCAN", "surface_cells_of_wire_and_partner": [25, 3], "angle_between_their_shortest_lattice_vectors_deg": 30.0, "wire_strain_percent": 0, "partner_principal_strains_percent": [2.6, 2.6], "wire_thickness_A": 12.5, "partner_thickness_A": 12.0, "wire_atoms_in_a_full_layer": 25, "wire_atoms_added_at_the_interface": 0, "wires_outer_layers": [{"atoms": 25, "spacing_from_the_partners_first_layer_A": 2.01}], "pairs_across_the_interface": {"Ru-N": {"shortest_A": 2.09, "within_2.6_A": {"pairs_per_nm2": 11.4, "mean_A": 2.26}}, "Ru-Si": {"shortest_A": 2.3, "within_3.08_A": {"pairs_per_nm2": 17.1, "mean_A": 2.69}}}, "work_of_separation_J_m2": 2.63, "work_of_parting_one_layer_within_the_wire_J_m2": 5.14, "found_by": "learned potentials' searches over translations and the number of the wire's atoms, with the lowest forms relaxed in r²SCAN. The orientation and termination were chosen, and the interface was kept sharp."}, "in_the_perfect_crystal": [{"defect": "Ta on a site", "searched": {"PET-MAD": {"starts": 5, "forms": 1}, "r²SCAN": {"forms": 1}}, "forms": [{"form": "A", "Ta": {"neighbours_A": {"Ru": [2.68, 2.68, 2.68, 2.68, 2.68, 2.68, 2.74, 2.74, 2.74, 2.74, 2.74, 2.74]}, "next_atom_beyond_those_A": 3.78, "Voronoi_volume_A3": 14.0, "from_the_nearest_Ru_site_A": 0.0, "Bader_charge_e": 1.4}, "over_the_lowest_form_eV": {"r²SCAN": 0.0}}], "lowest_form_over_the_lowest_state_of_Ta_here_eV": {"r²SCAN": 0.0, "PBEsol": 0.0, "RPBE": 0.0}}, {"defect": "Ta in place of Ru, with one Ru vacancy", "searched": {"PET-MAD": {"starts": 40, "forms": 14, "paths": 50}, "r²SCAN": {"forms": 7, "paths": 3, "further_tops_looked_at": 2}}, "forms": [{"form": "A", "Ta": {"neighbours_A": {"Ru": [2.63, 2.63, 2.66, 2.66, 2.73, 2.74, 2.74, 2.75, 2.75, 2.79, 2.79]}, "next_atom_beyond_those_A": 3.68, "Voronoi_volume_A3": 15.4, "from_the_nearest_Ru_site_A": 0.13, "Bader_charge_e": 1.39}, "emptiest_Ru_site_before_it_was_emptied": {"neighbours_A": {"Ru": [2.64, 2.64, 2.64, 2.64, 2.64, 2.64, 2.7, 2.7, 2.7, 2.7, 2.7, 2.7]}, "next_atom_beyond_those_A": 3.78, "Voronoi_volume_A3": 13.5}, "nearest_atom_to_that_site_now_A": 2.51, "Ta_to_that_A": 2.51, "over_the_lowest_form_eV": {"r²SCAN": 0.0}}, {"form": "B", "Ta": {"neighbours_A": {"Ru": [2.67, 2.67, 2.68, 2.69, 2.69, 2.71, 2.71, 2.73, 2.73, 2.74, 2.75, 2.75]}, "next_atom_beyond_those_A": 3.75, "Voronoi_volume_A3": 14.1, "from_the_nearest_Ru_site_A": 0.03, "Bader_charge_e": 1.41}, "emptiest_Ru_site_before_it_was_emptied": {"neighbours_A": {"Ru": [2.64, 2.64, 2.64, 2.64, 2.64, 2.64, 2.7, 2.7, 2.7, 2.7, 2.7, 2.7]}, "next_atom_beyond_those_A": 3.78, "Voronoi_volume_A3": 13.5}, "nearest_atom_to_that_site_now_A": 2.56, "Ta_to_that_A": 5.02, "over_the_lowest_form_eV": {"r²SCAN": 0.03}}, {"form": "C", "Ta": {"neighbours_A": {"Ru": [2.64, 2.64, 2.67, 2.68, 2.68, 2.71, 2.72, 2.72, 2.77, 2.79, 2.86]}, "next_atom_beyond_those_A": 3.66, "Voronoi_volume_A3": 15.4, "from_the_nearest_Ru_site_A": 0.12, "Bader_charge_e": 1.38}, "emptiest_Ru_site_before_it_was_emptied": {"neighbours_A": {"Ru": [2.64, 2.64, 2.64, 2.64, 2.64, 2.64, 2.7, 2.7, 2.7, 2.7, 2.7, 2.7]}, "next_atom_beyond_those_A": 3.78, "Voronoi_volume_A3": 13.5}, "nearest_atom_to_that_site_now_A": 2.59, "Ta_to_that_A": 2.59, "over_the_lowest_form_eV": {"r²SCAN": 0.07}}, {"form": "D", "Ta": {"neighbours_A": {"Ru": [2.67, 2.67, 2.67, 2.67, 2.68, 2.68, 2.73, 2.73, 2.74, 2.74, 2.76, 2.76]}, "next_atom_beyond_those_A": 3.77, "Voronoi_volume_A3": 14.0, "from_the_nearest_Ru_site_A": 0.0, "Bader_charge_e": 1.42}, "emptiest_Ru_site_before_it_was_emptied": {"neighbours_A": {"Ru": [2.64, 2.64, 2.64, 2.64, 2.64, 2.64, 2.7, 2.7, 2.7, 2.7, 2.7, 2.7]}, "next_atom_beyond_those_A": 3.78, "Voronoi_volume_A3": 13.5}, "nearest_atom_to_that_site_now_A": 2.61, "Ta_to_that_A": 5.41, "over_the_lowest_form_eV": {"r²SCAN": 0.09}}, {"form": "E", "Ta": {"neighbours_A": {"Ru": [2.67, 2.67, 2.68, 2.68, 2.68, 2.68, 2.73, 2.73, 2.74, 2.74, 2.75, 2.75]}, "next_atom_beyond_those_A": 3.77, "Voronoi_volume_A3": 14.0, "from_the_nearest_Ru_site_A": 0.0, "Bader_charge_e": 1.4}, "emptiest_Ru_site_before_it_was_emptied": {"neighbours_A": {"Ru": [2.64, 2.64, 2.64, 2.64, 2.64, 2.64, 2.7, 2.7, 2.7, 2.7, 2.7, 2.7]}, "next_atom_beyond_those_A": 3.78, "Voronoi_volume_A3": 13.5}, "nearest_atom_to_that_site_now_A": 2.61, "Ta_to_that_A": 4.68, "over_the_lowest_form_eV": {"r²SCAN": 0.14}}], "lowest_form_over_the_lowest_state_of_Ta_here_eV": {"r²SCAN": 2.72, "PBEsol": 2.93, "RPBE": 2.57}, "main_hops": [{"hop": 1, "between_forms": ["C", "C"], "atoms_that_move_A": [["Ta", 2.47]], "Ta_at_the_top": {"neighbours_A": {"Ru": [2.44, 2.48, 2.48, 2.52, 2.89, 2.89, 2.89, 2.89]}, "next_atom_beyond_those_A": 3.5, "Voronoi_volume_A3": 17.3, "Bader_charge_e": 1.38}, "top_over_its_two_ends_eV": {"r²SCAN": [1.54, 1.54]}, "top_over_the_lowest_form_eV": {"r²SCAN": 1.62}}, {"hop": 2, "between_forms": ["one that isn't listed", "C"], "atoms_that_move_A": [["Ru", 2.66]], "Ru_at_the_top": {"neighbours_A": {"Ru": [2.4, 2.45, 2.45, 2.54, 2.8, 2.8, 2.86, 2.86]}, "next_atom_beyond_those_A": 3.42, "Voronoi_volume_A3": 16.8, "Bader_charge_e": 0.07}, "top_over_the_lowest_form_eV": {"r²SCAN": 2.32}}, {"hop": 3, "between_forms": ["E", "C"], "atoms_that_move_A": [["Ru", 2.64]], "Ru_at_the_top": {"neighbours_A": {"Ru": [2.39, 2.44, 2.44, 2.55, 2.81, 2.81, 2.82, 2.82]}, "next_atom_beyond_those_A": 3.47, "Voronoi_volume_A3": 16.8, "Bader_charge_e": 0.07}, "top_over_its_two_ends_eV": {"r²SCAN": [2.23, 2.3]}, "top_over_the_lowest_form_eV": {"r²SCAN": 2.37}}], "lowest_route_in_any_direction": {"hops_in_a_repeat": 6, "repeat_A": 2.7, "highest_hop": 3, "migration_barrier_eV": {"r²SCAN": 2.37, "PBEsol": 2.44, "RPBE": 2.18}}}, {"defect": "Ta as an interstitial, or on a site beside an interstitial Ru atom", "not_calculated": "The learned potential put this defect's forms, and any routes that it found, over 1 eV above another's."}], "at_the_interface": [{"defect": "Ta on a site", "searched": {"PET-MAD": {"starts": 34, "forms": 18}, "r²SCAN": {"forms": 2}}, "forms": [{"form": "A", "Ta": {"height_A": -0.73, "neighbours_A": {"N": [2.04]}, "next_atom_beyond_those_A": 2.67, "Voronoi_volume_A3": 15.0, "from_the_nearest_Ru_site_A": 0.26, "Bader_charge_e": 1.59}, "over_the_lowest_form_eV": {"r²SCAN": 0.0}}], "lowest_form_over_the_lowest_state_of_Ta_here_eV": {"r²SCAN": 0.0, "PBEsol": 0.0, "RPBE": 0.0}}, {"defect": "Ta in place of Ru, with one Ru vacancy", "searched": {"PET-MAD": {"starts": 292, "forms": 279, "paths": 420}, "r²SCAN": {"forms": 23, "paths": 11, "further_tops_looked_at": 10}}, "forms": [{"form": "A", "Ta": {"height_A": -0.76, "neighbours_A": {"N": [2.05]}, "next_atom_beyond_those_A": 2.64, "Voronoi_volume_A3": 15.6, "from_the_nearest_Ru_site_A": 0.26, "Bader_charge_e": 1.56}, "emptiest_Ru_site_before_it_was_emptied": {"height_A": -1.07, "neighbours_A": {"N": [2.23], "Si": [2.38], "Ru": [2.52, 2.59, 2.62, 2.65, 2.68, 2.7, 2.78, 2.82, 2.82]}, "next_atom_beyond_those_A": 3.02, "Voronoi_volume_A3": 13.0}, "nearest_atom_to_that_site_now_A": 2.16, "Ta_to_that_A": 2.83, "over_the_lowest_form_eV": {"r²SCAN": 0.0}}, {"form": "B", "Ta": {"height_A": -0.74, "neighbours_A": {"N": [2.0]}, "next_atom_beyond_those_A": 2.67, "Voronoi_volume_A3": 16.2, "from_the_nearest_Ru_site_A": 0.25, "Bader_charge_e": 1.61}, "emptiest_Ru_site_before_it_was_emptied": {"height_A": -0.96, "neighbours_A": {"N": [2.49], "Ru": [2.56, 2.62, 2.62, 2.63, 2.66, 2.68, 2.71, 2.82, 2.85], "Si": [2.62]}, "next_atom_beyond_those_A": 3.4, "Voronoi_volume_A3": 14.9}, "nearest_atom_to_that_site_now_A": 2.5, "Ta_to_that_A": 2.5, "over_the_lowest_form_eV": {"r²SCAN": 0.07}}, {"form": "C", "Ta": {"height_A": -0.81, "neighbours_A": {"N": [2.36], "Ru": [2.57, 2.69, 2.7, 2.7, 2.74, 2.76, 2.8, 2.81], "Si": [2.68]}, "next_atom_beyond_those_A": 3.22, "Voronoi_volume_A3": 16.2, "from_the_nearest_Ru_site_A": 0.14, "Bader_charge_e": 1.43}, "emptiest_Ru_site_before_it_was_emptied": {"height_A": -1.02, "neighbours_A": {"Ru": [2.55, 2.57, 2.61, 2.61, 2.61, 2.62, 2.68, 2.82, 2.85], "N": [3.03, 3.07], "Si": [3.04]}, "next_atom_beyond_those_A": 3.55, "Voronoi_volume_A3": 15.1}, "nearest_atom_to_that_site_now_A": 2.52, "Ta_to_that_A": 2.87, "over_the_lowest_form_eV": {"r²SCAN": 0.65}}, {"form": "D", "Ta": {"height_A": -0.77, "neighbours_A": {"N": [2.56, 2.89], "Ru": [2.65, 2.7, 2.72, 2.75, 2.76, 2.77, 2.78, 2.8], "Si": [2.99]}, "next_atom_beyond_those_A": 3.28, "Voronoi_volume_A3": 16.1, "from_the_nearest_Ru_site_A": 0.27, "Bader_charge_e": 1.43}, "emptiest_Ru_site_before_it_was_emptied": {"height_A": -0.96, "neighbours_A": {"N": [2.49], "Ru": [2.56, 2.62, 2.62, 2.63, 2.66, 2.68, 2.71, 2.82, 2.85], "Si": [2.62]}, "next_atom_beyond_those_A": 3.4, "Voronoi_volume_A3": 14.9}, "nearest_atom_to_that_site_now_A": 2.48, "Ta_to_that_A": 2.8, "over_the_lowest_form_eV": {"r²SCAN": 0.83}}], "lowest_form_over_the_lowest_state_of_Ta_here_eV": {"r²SCAN": 1.11, "PBEsol": 1.15, "RPBE": 1.08}, "main_hops": [{"hop": 1, "between_forms": ["D", "C"], "atoms_that_move_A": [["Ta", 2.81]], "Ta_at_the_top": {"height_A": -0.91, "neighbours_A": {"N": [2.37], "Ru": [2.4, 2.47, 2.59, 2.89, 2.92], "Si": [2.74]}, "next_atom_beyond_those_A": 3.46, "Voronoi_volume_A3": 18.6, "Bader_charge_e": 1.45}, "top_over_its_two_ends_eV": {"r²SCAN": [1.87, 2.04]}, "top_over_the_lowest_form_eV": {"r²SCAN": 2.7}}], "lowest_route_along_[2-1-10]": {"hops_in_a_repeat": 23, "repeat_A": {"[2-1-10]": 6.76, "[01-10]": 11.71}, "highest_hop": 1, "migration_barrier_eV": {"r²SCAN": 2.7, "PBEsol": 2.73, "RPBE": 2.42}}, "lowest_route_along_[01-10]": {"hops_in_a_repeat": 23, "repeat_A": {"[2-1-10]": 6.76, "[01-10]": 11.71}, "highest_hop": 1, "migration_barrier_eV": {"r²SCAN": 2.7, "PBEsol": 2.73, "RPBE": 2.42}}}, {"defect": "Ta as an interstitial, or on a site beside an interstitial Ru atom", "searched": {"PET-MAD": {"starts": 269, "forms": 97, "paths": 507}, "r²SCAN": {"forms": 7, "paths": 4}}, "forms": [{"form": "A", "Ta": {"height_A": -0.76, "neighbours_A": {"N": [2.12]}, "next_atom_beyond_those_A": 2.66, "Voronoi_volume_A3": 15.2, "from_the_nearest_Ru_site_A": 0.22, "Bader_charge_e": 1.58}, "Ru_atom_farthest_off_a_site": {"height_A": 1.0, "neighbours_A": {"N": [2.03, 2.21, 2.28], "Si": [2.39], "Ru": [2.49, 2.6, 2.63]}, "next_atom_beyond_those_A": 2.85, "Voronoi_volume_A3": 14.2, "from_the_nearest_Ru_site_A": 2.46}, "Ta_to_that_A": 3.3, "host_atoms_well_off_their_sites": 2, "over_the_lowest_form_eV": {"r²SCAN": 0.0}}, {"form": "B", "Ta": {"height_A": 1.22, "neighbours_A": {"N": [2.15, 2.22, 2.27]}, "next_atom_beyond_those_A": 2.51, "Voronoi_volume_A3": 13.4, "from_the_nearest_Ru_site_A": 2.36, "Bader_charge_e": 1.89}, "over_the_lowest_form_eV": {"r²SCAN": 0.07}}, {"form": "C", "Ta": {"height_A": 0.53, "neighbours_A": {"N": [2.1, 2.1, 2.13]}, "next_atom_beyond_those_A": 2.37, "Voronoi_volume_A3": 12.1, "from_the_nearest_Ru_site_A": 2.06, "Bader_charge_e": 1.78}, "over_the_lowest_form_eV": {"r²SCAN": 2.19}}], "lowest_form_over_the_lowest_state_of_Ta_here_eV": {"r²SCAN": 1.07, "PBEsol": 1.01, "RPBE": 1.12}, "main_hops": [{"hop": 1, "between_forms": ["B", "C"], "atoms_that_move_A": [["Ta", 3.98]], "Ta_at_the_top": {"height_A": 0.96, "neighbours_A": {"N": [1.94, 2.0]}, "next_atom_beyond_those_A": 2.26, "Voronoi_volume_A3": 12.1, "Bader_charge_e": 2.11}, "top_over_its_two_ends_eV": {"r²SCAN": [4.01, 1.89]}, "top_over_the_lowest_form_eV": {"r²SCAN": 4.08}}], "lowest_route_along_[2-1-10]": {"hops_in_a_repeat": 13, "repeat_A": {"[2-1-10]": 13.52, "[01-10]": 0.0}, "highest_hop": 1, "migration_barrier_eV": {"r²SCAN": 4.08, "PBEsol": 4.19, "RPBE": 3.65}}, "lowest_route_along_[01-10]": {"hops_in_a_repeat": 13, "repeat_A": {"[2-1-10]": 6.76, "[01-10]": 11.71}, "highest_hop": 1, "migration_barrier_eV": {"r²SCAN": 4.08, "PBEsol": 4.19, "RPBE": 3.65}}}], "result": {"in the perfect crystal": {"carried_in_r²SCAN_by": "Ta in place of Ru, with one Ru vacancy", "activation_energy_eV": {"r²SCAN": 5.1, "PBEsol": 5.36, "RPBE": 4.75}}, "along [2-1-10]": {"carried_in_r²SCAN_by": "Ta in place of Ru, with one Ru vacancy", "activation_energy_eV": {"r²SCAN": 3.8, "PBEsol": 3.88, "RPBE": 3.5}}, "along [01-10]": {"carried_in_r²SCAN_by": "Ta in place of Ru, with one Ru vacancy", "activation_energy_eV": {"r²SCAN": 3.8, "PBEsol": 3.88, "RPBE": 3.5}}, "segregation_energy_eV_negative_if_bound": {"r²SCAN": -1.16, "PBEsol": -1.09, "RPBE": -1.06}, "easiest_top_over_the_lowest_state_in_the_perfect_crystal_eV": {"r²SCAN": 2.65, "PBEsol": 2.79, "RPBE": 2.44}, "easiest_direction_less_the_perfect_crystal_eV": {"r²SCAN": -1.29, "PBEsol": -1.48, "RPBE": -1.24}, "agreement": "The methods agree on the sign. In r²SCAN, PBEsol and RPBE the activation energy is lower along the interface. They span 0.24 eV, or 16% of the largest.", "with_the_segregation_energy_counted": {"about": "That difference plus the segregation energy is the change in the activation energy of the flux of Ta, while it's dilute and in equilibrium with the perfect crystal. A strongly bound one soon fills its sites, and then gains less.", "easiest_direction_less_the_perfect_crystal_eV": {"r²SCAN": -2.45, "PBEsol": -2.57, "RPBE": -2.31}, "agreement": "The methods agree on the sign. In r²SCAN, PBEsol and RPBE that flux has a lower activation energy along the interface. They span 0.26 eV, or 10% of the largest."}, "log10_rates": {"about": "The common logarithm of (kT/h) exp(−E/kT), per second, with that activation energy as E. The prefactor is assumed, and entropies and correlation are left out, so it may be off by a few powers of ten.", "at_100_C": {"easiest direction": {"r²SCAN": -38.4, "PBEsol": -39.5, "RPBE": -34.4, "spread": 5.1}, "perfect crystal": {"r²SCAN": -56.0, "PBEsol": -59.5, "RPBE": -51.3, "spread": 8.2}}, "at_400_C": {"easiest direction": {"r²SCAN": -15.3, "PBEsol": -15.9, "RPBE": -13.1, "spread": 2.8}, "perfect crystal": {"r²SCAN": -25.0, "PBEsol": -27.0, "RPBE": -22.4, "spread": 4.6}}}}, "structures": {"of": "Ta in place of Ru, with one Ru vacancy, at the interface, relaxed in r²SCAN", "cell_A": [[13.5215, 0.0, 0.0], [-6.7608, 11.71, 0.0], [0.0, 0.0, 24.551]], "interface_at_z_A": 12.28, "symbols": "Si Si Si N N N N Si Si Si N N N N Si Si Si N N N N Si Si Si N N N N Si Si Si N N N N Si Si Si N N N N Ru Ru Ru Ru Ru Ru Ru Ru Ru Ru Ru Ru Ru Ru Ru Ru Ru Ru Ru Ru Ru Ru Ru Ru Ru Si Si Si N N N N Si Si Si N N N N Si Si Si N N N N Si Si Si N N N N Si Si Si N N N N Si Si Si N N N N Si Si Si N N N N Si Si Si N N N N Si Si Si N N N N Si Si Si N N N N Si Si Si N N N N Si Si Si N N N N Si Si Si N N N N Si Si Si N N N N Si Si Si N N N N Si Si Si N N N N Si Si Si N N N N Si Si Si N N N N Ru Ru Ru Ru Ru Ru Ru Ru Ru Ru Ru Ru Ru Ru Ru Ru Ru Ru Ru Ru Ru Ru Ru Ru Ru Ru Ru Ru Ru Ru Ru Ru Ru Ru Ru Ru Ru Ru Ru Ru Ru Ru Ru Ru Ru Ru Ru Ru Ru Ru Ru Ru Ru Ru Ru Ru Ru Ru Ru Ru Ru Ru Ru Ru Ru Ru Ru Ru Ru Ru Ru Ru Ru Ru Ru Ru Ru Ru Ru Ru Ru Ru Ru Ru Ru Ru Ru Ru Ru Ru Ru Ru Ru Ru Ru Ru Ru Ru Ru Ru Ru Ru Ru Ru Ru Ru Ru Ru Ru Ru Ru Ru Ru Ru Ru Ru Ru Ru Ru Ru Ru Ru Ru Ta", "lowest_form_A": [[5.56, 6.4, 21.94], [5.19, 9.4, 21.88], [2.72, 7.6, 21.95], [4.49, 7.79, 22.01], [11.28, 1.07, 21.82], [6.95, 1.43, 21.82], [2.04, 9.21, 21.82], [-1.22, 10.32, 21.88], [5.22, 1.65, 21.95], [-4.0, 11.5, 21.94], [4.5, 0.03, 22.01], [4.53, 5.0, 21.82], [0.17, 5.33, 21.82], [2.06, 1.39, 21.82], [-1.19, 2.46, 21.95], [-1.56, 5.52, 21.94], [9.54, 3.7, 21.88], [-2.23, 3.9, 22.01], [-2.26, 8.89, 21.8], [6.95, 9.22, 21.8], [8.83, 5.32, 21.8], [7.97, 1.47, 23.22], [1.5, 10.07, 23.22], [10.8, 0.17, 23.22], [9.01, 0.0, 23.22], [2.04, 6.82, 23.37], [6.61, 6.43, 23.38], [4.72, 10.33, 23.2], [1.08, 5.34, 23.28], [1.6, 2.17, 23.28], [4.08, 4.2, 23.28], [2.25, 3.9, 23.21], [-4.5, 10.58, 23.38], [-0.18, 10.26, 23.2], [4.88, 2.63, 23.37], [7.9, 9.18, 23.23], [8.38, 6.16, 23.23], [-2.76, 8.08, 23.23], [-4.51, 7.81, 23.18], [8.97, 2.83, 23.2], [-0.17, 2.26, 23.37], [-2.11, 6.41, 23.38], [4.95, 10.17, 0.68], [10.39, 0.82, 0.84], [9.0, 3.11, 0.68], [7.59, 5.4, 0.71], [6.31, 7.77, 0.62], [-5.88, 10.24, 0.71], [-0.46, 0.89, 0.66], [-1.81, 3.14, 0.74], [-3.13, 5.49, 0.62], [-4.51, 7.81, 0.79], [-3.19, 10.16, 0.62], [2.24, 0.79, 0.64], [0.85, 3.18, 0.82], [-0.44, 5.47, 0.64], [-1.72, 7.78, 0.71], [-0.43, 10.15, 0.68], [4.94, 0.76, 0.74], [3.58, 3.05, 0.82], [2.33, 5.48, 0.82], [1.0, 7.76, 0.66], [2.27, 10.11, 0.84], [7.61, 0.78, 0.84], [6.22, 3.07, 0.66], [4.96, 5.45, 0.64], [3.63, 7.81, 0.74], [5.67, 6.36, 13.27], [5.35, 9.5, 13.32], [2.9, 7.54, 13.33], [4.67, 7.86, 13.36], [11.4, 1.16, 13.33], [6.86, 1.35, 13.3], [2.19, 9.1, 13.32], [-1.1, 10.16, 13.29], [5.14, 1.53, 13.32], [-4.02, 11.42, 13.28], [-2.22, 11.54, 13.36], [4.53, 5.02, 13.22], [0.2, 5.33, 13.22], [2.14, 1.37, 13.23], [-1.09, 2.51, 13.34], [-1.55, 5.57, 13.26], [9.55, 3.55, 13.12], [11.34, 3.9, 13.21], [-2.11, 8.76, 13.21], [7.04, 9.31, 13.25], [8.85, 5.19, 13.22], [7.98, 1.39, 14.6], [1.64, 10.05, 14.63], [10.81, 0.22, 14.63], [9.06, -0.02, 14.54], [2.31, 6.69, 14.73], [6.62, 6.31, 14.72], [4.78, 10.33, 14.71], [1.24, 5.3, 14.62], [1.63, 2.27, 14.64], [4.03, 4.1, 14.61], [2.29, 3.89, 14.52], [-4.47, 10.61, 14.75], [-0.12, 10.2, 14.7], [4.7, 2.47, 14.71], [8.04, 9.2, 14.65], [8.35, 6.12, 14.64], [-2.7, 7.94, 14.62], [-4.46, 7.74, 14.54], [9.05, 2.8, 14.64], [-0.1, 2.48, 14.75], [-2.01, 6.35, 14.74], [5.59, 6.35, 16.13], [5.27, 9.41, 16.12], [2.79, 7.6, 16.14], [4.55, 7.78, 16.1], [11.31, 1.03, 16.12], [7.02, 1.43, 16.09], [2.08, 9.21, 16.12], [-1.17, 10.25, 16.11], [5.27, 1.61, 16.13], [-3.96, 11.5, 16.15], [4.56, -0.02, 16.11], [4.55, 4.92, 16.09], [0.26, 5.32, 16.1], [2.08, 1.41, 16.11], [-1.16, 2.45, 16.15], [-1.5, 5.48, 16.14], [9.55, 3.67, 16.07], [11.31, 3.87, 16.09], [-2.21, 8.82, 16.08], [7.03, 9.21, 16.09], [8.83, 5.28, 16.1], [8.0, 1.42, 17.53], [1.57, 10.07, 17.54], [10.8, 0.18, 17.54], [9.04, -0.02, 17.52], [2.27, 6.75, 17.58], [6.57, 6.34, 17.57], [4.78, 10.27, 17.55], [1.24, 5.32, 17.54], [1.57, 2.27, 17.54], [4.04, 4.08, 17.53], [2.28, 3.89, 17.52], [-4.49, 10.66, 17.58], [-0.19, 10.24, 17.55], [4.77, 2.47, 17.57], [8.01, 9.21, 17.53], [8.33, 6.16, 17.52], [-2.72, 7.97, 17.52], [-4.48, 7.78, 17.5], [9.04, 2.85, 17.53], [-0.19, 2.44, 17.59], [-1.99, 6.36, 17.57], [5.57, 6.37, 19.01], [5.24, 9.41, 18.99], [2.77, 7.6, 19.03], [4.53, 7.79, 19.03], [11.31, 1.02, 18.98], [7.0, 1.44, 18.97], [2.03, 9.21, 18.98], [-1.19, 10.27, 18.98], [5.24, 1.61, 19.02], [-3.99, 11.51, 19.03], [4.52, -0.01, 19.03], [4.54, 4.93, 18.98], [0.24, 5.34, 18.98], [2.04, 1.41, 18.99], [-1.19, 2.46, 19.03], [-1.52, 5.51, 19.02], [9.53, 3.7, 18.98], [-2.23, 3.89, 19.02], [-2.22, 8.83, 18.96], [7.0, 9.24, 18.97], [8.8, 5.31, 18.97], [7.98, 1.43, 20.41], [1.54, 10.09, 20.41], [10.78, 0.18, 20.41], [9.02, -0.0, 20.44], [2.25, 6.76, 20.47], [6.55, 6.37, 20.46], [4.74, 10.27, 20.42], [1.22, 5.33, 20.42], [1.55, 2.28, 20.42], [4.02, 4.09, 20.41], [2.26, 3.9, 20.44], [-4.5, 10.66, 20.47], [-0.22, 10.28, 20.42], [4.75, 2.48, 20.46], [7.98, 9.23, 20.4], [8.31, 6.19, 20.39], [-2.74, 7.99, 20.39], [-4.5, 7.8, 20.41], [9.03, 2.86, 20.41], [-0.21, 2.46, 20.47], [-2.02, 6.38, 20.46], [3.62, 10.95, 2.87], [8.99, 1.59, 2.87], [7.64, 3.89, 2.76], [6.31, 6.28, 2.84], [4.98, 8.61, 2.74], [6.29, 10.95, 2.76], [11.73, 1.58, 2.79], [10.33, 3.92, 2.75], [9.0, 6.21, 2.77], [7.62, 8.62, 2.76], [-4.5, 10.92, 2.84], [0.9, 1.55, 2.78], [-0.5, 3.95, 2.81], [-1.84, 6.24, 2.85], [-3.12, 8.62, 2.76], [-1.81, 10.91, 2.74], [3.59, 1.52, 2.81], [2.25, 3.91, 2.82], [0.87, 6.25, 2.78], [-0.44, 8.59, 2.77], [0.89, 10.91, 2.87], [6.28, 1.58, 2.79], [4.96, 3.93, 2.78], [3.65, 6.27, 2.81], [2.25, 8.57, 2.79], [4.96, 10.15, 4.93], [10.35, 0.81, 4.95], [9.0, 3.16, 4.93], [7.65, 5.47, 4.92], [6.29, 7.83, 4.93], [7.63, 10.17, 4.9], [-0.47, 0.8, 4.93], [11.69, 3.13, 4.94], [10.34, 5.47, 4.93], [-4.53, 7.82, 4.91], [-3.16, 10.16, 4.92], [2.23, 0.79, 4.91], [0.87, 3.13, 4.93], [-0.47, 5.48, 4.93], [-1.82, 7.83, 4.92], [-0.49, 10.15, 4.93], [4.94, 0.79, 4.93], [3.6, 3.13, 4.93], [2.23, 5.49, 4.93], [0.88, 7.82, 4.93], [2.24, 10.15, 4.94], [7.63, 0.79, 4.94], [6.29, 3.13, 4.93], [4.94, 5.47, 4.91], [3.59, 7.83, 4.93], [3.57, 10.95, 7.1], [8.99, 1.59, 7.11], [7.65, 3.92, 7.06], [6.28, 6.27, 7.07], [4.91, 8.61, 7.08], [6.27, 10.95, 7.07], [11.7, 1.58, 7.11], [10.34, 3.9, 7.07], [9.0, 6.28, 7.06], [7.64, 8.6, 7.04], [-4.54, 10.96, 7.08], [0.87, 1.59, 7.1], [-0.48, 3.9, 7.12], [-1.83, 6.28, 7.09], [-3.18, 8.62, 7.04], [-1.82, 10.97, 7.07], [3.58, 1.6, 7.1], [2.22, 3.93, 7.05], [0.88, 6.26, 7.1], [-0.48, 8.62, 7.08], [0.87, 10.95, 7.09], [6.28, 1.61, 7.1], [4.92, 3.92, 7.09], [3.55, 6.26, 7.09], [2.21, 8.6, 7.1], [4.91, 10.17, 9.21], [10.34, 0.8, 9.24], [9.02, 3.17, 9.23], [7.7, 5.47, 9.14], [6.29, 7.85, 9.15], [7.58, 10.13, 9.14], [-0.46, 0.78, 9.24], [-1.86, 3.14, 9.28], [10.31, 5.46, 9.16], [-4.54, 7.85, 9.18], [-3.18, 10.18, 9.14], [2.21, 0.84, 9.16], [0.84, 3.12, 9.29], [-0.47, 5.46, 9.17], [-1.87, 7.9, 9.16], [-0.47, 10.18, 9.22], [4.92, 0.88, 9.21], [3.59, 3.17, 9.28], [2.18, 5.5, 9.27], [0.82, 7.82, 9.25], [2.2, 10.16, 9.23], [7.62, 0.81, 9.2], [6.3, 3.19, 9.25], [4.89, 5.46, 9.14], [3.5, 7.8, 9.22], [3.5, 10.94, 11.27], [9.02, 1.58, 11.29], [7.69, 4.02, 11.34], [6.32, 6.29, 11.07], [4.86, 8.49, 11.23], [6.31, 10.9, 11.3], [11.7, 1.39, 11.3], [7.56, 8.62, 11.32], [-4.55, 10.9, 11.11], [0.93, 1.52, 11.39], [-0.5, 3.9, 11.44], [-1.89, 6.3, 11.11], [-3.15, 8.7, 11.32], [-1.9, 11.09, 11.22], [3.52, 1.68, 11.4], [2.16, 3.93, 11.28], [0.79, 6.23, 11.37], [-0.6, 8.55, 11.36], [0.92, 11.04, 11.28], [6.4, 1.67, 11.28], [4.95, 4.01, 11.34], [3.52, 6.17, 11.38], [2.1, 8.67, 11.3], [9.02, 6.31, 11.51]], "top_of_the_easiest_route_A": [[5.56, 6.4, 21.94], [5.19, 9.4, 21.88], [2.72, 7.6, 21.95], [4.49, 7.79, 22.01], [11.28, 1.07, 21.82], [6.95, 1.43, 21.82], [2.04, 9.21, 21.82], [-1.22, 10.32, 21.88], [5.22, 1.65, 21.95], [-4.0, 11.5, 21.94], [4.5, 0.03, 22.01], [4.53, 5.0, 21.82], [0.17, 5.33, 21.82], [2.06, 1.39, 21.82], [-1.19, 2.46, 21.95], [-1.56, 5.52, 21.94], [9.54, 3.7, 21.88], [-2.23, 3.9, 22.01], [-2.26, 8.89, 21.8], [6.95, 9.22, 21.8], [8.83, 5.32, 21.8], [7.97, 1.47, 23.22], [1.5, 10.07, 23.22], [10.8, 0.17, 23.22], [9.01, 0.0, 23.22], [2.04, 6.82, 23.37], [6.61, 6.43, 23.38], [4.72, 10.33, 23.2], [1.08, 5.34, 23.28], [1.6, 2.17, 23.28], [4.08, 4.2, 23.28], [2.25, 3.9, 23.21], [-4.5, 10.58, 23.38], [-0.18, 10.26, 23.2], [4.88, 2.63, 23.37], [7.9, 9.18, 23.23], [8.38, 6.16, 23.23], [-2.76, 8.08, 23.23], [-4.51, 7.81, 23.18], [8.97, 2.83, 23.2], [-0.17, 2.26, 23.37], [-2.11, 6.41, 23.38], [4.95, 10.17, 0.68], [10.39, 0.82, 0.84], [9.0, 3.11, 0.68], [7.59, 5.4, 0.71], [6.31, 7.77, 0.62], [-5.88, 10.24, 0.71], [-0.46, 0.89, 0.66], [-1.81, 3.14, 0.74], [-3.13, 5.49, 0.62], [-4.51, 7.81, 0.79], [-3.19, 10.16, 0.62], [2.24, 0.79, 0.64], [0.85, 3.18, 0.82], [-0.44, 5.47, 0.64], [-1.72, 7.78, 0.71], [-0.43, 10.15, 0.68], [4.94, 0.76, 0.74], [3.58, 3.05, 0.82], [2.33, 5.48, 0.82], [1.0, 7.76, 0.66], [2.27, 10.11, 0.84], [7.61, 0.78, 0.84], [6.22, 3.07, 0.66], [4.96, 5.45, 0.64], [3.63, 7.81, 0.74], [5.64, 6.28, 13.29], [5.37, 9.35, 13.43], [2.82, 7.49, 13.32], [4.6, 7.76, 13.37], [11.47, 0.87, 13.19], [6.82, 1.31, 13.31], [2.13, 9.06, 13.33], [-1.16, 10.12, 13.31], [5.11, 1.49, 13.33], [-4.06, 11.38, 13.29], [-2.26, 11.51, 13.36], [4.51, 4.95, 13.23], [0.17, 5.26, 13.21], [2.1, 1.33, 13.22], [-1.15, 2.42, 13.29], [-1.57, 5.48, 13.28], [9.4, 3.63, 13.29], [11.18, 3.83, 13.35], [-2.14, 8.72, 13.23], [7.04, 9.14, 13.34], [8.69, 5.2, 13.22], [7.93, 1.32, 14.62], [1.6, 10.01, 14.63], [10.79, 0.13, 14.61], [9.03, -0.07, 14.53], [2.26, 6.64, 14.74], [6.57, 6.3, 14.75], [4.75, 10.24, 14.76], [1.21, 5.24, 14.62], [1.58, 2.23, 14.62], [3.99, 4.05, 14.63], [2.26, 3.84, 14.53], [-4.51, 10.58, 14.76], [-0.16, 10.18, 14.71], [4.68, 2.43, 14.73], [8.04, 9.13, 14.71], [8.3, 6.12, 14.64], [-2.72, 7.89, 14.64], [-4.46, 7.71, 14.62], [8.96, 2.75, 14.71], [-0.17, 2.42, 14.71], [-2.02, 6.3, 14.74], [5.55, 6.31, 16.15], [5.25, 9.36, 16.18], [2.75, 7.56, 16.15], [4.51, 7.75, 16.13], [11.28, 0.99, 16.08], [6.98, 1.37, 16.11], [2.04, 9.18, 16.12], [-1.19, 10.22, 16.12], [5.23, 1.57, 16.15], [-4.0, 11.48, 16.15], [4.52, -0.05, 16.12], [4.51, 4.88, 16.1], [0.24, 5.28, 16.1], [2.03, 1.38, 16.1], [-1.2, 2.41, 16.13], [-1.52, 5.44, 16.15], [9.51, 3.65, 16.12], [11.27, 3.83, 16.11], [-2.22, 8.78, 16.09], [7.0, 9.17, 16.14], [8.79, 5.26, 16.1], [7.98, 1.38, 17.54], [1.55, 10.05, 17.54], [10.78, 0.15, 17.53], [9.02, -0.04, 17.52], [2.24, 6.73, 17.59], [6.54, 6.31, 17.58], [4.75, 10.25, 17.58], [1.22, 5.29, 17.55], [1.54, 2.24, 17.54], [4.01, 4.05, 17.54], [2.26, 3.86, 17.53], [-4.51, 10.64, 17.6], [-0.21, 10.23, 17.56], [4.75, 2.44, 17.58], [7.99, 9.19, 17.57], [8.31, 6.14, 17.53], [-2.74, 7.95, 17.53], [-4.49, 7.76, 17.54], [9.01, 2.82, 17.56], [-0.22, 2.41, 17.57], [-2.01, 6.33, 17.57], [5.56, 6.35, 19.02], [5.23, 9.39, 19.01], [2.75, 7.59, 19.03], [4.51, 7.78, 19.04], [11.29, 1.01, 18.97], [6.99, 1.42, 18.98], [2.02, 9.2, 18.99], [-1.21, 10.26, 18.99], [5.23, 1.59, 19.03], [-4.0, 11.5, 19.03], [4.51, -0.02, 19.04], [4.52, 4.91, 18.98], [0.23, 5.32, 18.99], [2.02, 1.4, 18.99], [-1.2, 2.45, 19.02], [-1.53, 5.49, 19.03], [9.52, 3.68, 18.99], [-2.24, 3.88, 19.03], [-2.23, 8.81, 18.96], [6.99, 9.22, 18.99], [8.78, 5.3, 18.98], [7.98, 1.42, 20.41], [1.53, 10.08, 20.4], [10.78, 0.17, 20.41], [9.02, -0.01, 20.44], [2.24, 6.75, 20.48], [6.54, 6.36, 20.47], [4.73, 10.26, 20.42], [1.21, 5.32, 20.42], [1.54, 2.27, 20.42], [4.01, 4.08, 20.42], [2.26, 3.89, 20.44], [-4.51, 10.65, 20.48], [-0.23, 10.27, 20.42], [4.74, 2.48, 20.47], [7.98, 9.22, 20.41], [8.3, 6.18, 20.39], [-2.75, 7.98, 20.4], [-4.5, 7.79, 20.42], [9.02, 2.85, 20.43], [-0.22, 2.45, 20.47], [-2.03, 6.37, 20.46], [3.63, 10.95, 2.87], [8.99, 1.59, 2.86], [7.65, 3.9, 2.76], [6.31, 6.28, 2.84], [4.98, 8.61, 2.73], [6.3, 10.96, 2.77], [11.73, 1.59, 2.78], [10.34, 3.93, 2.74], [9.01, 6.22, 2.76], [7.62, 8.63, 2.75], [-4.49, 10.93, 2.84], [0.91, 1.55, 2.78], [-0.49, 3.95, 2.8], [-1.83, 6.25, 2.84], [-3.12, 8.62, 2.76], [-1.81, 10.91, 2.74], [3.59, 1.52, 2.81], [2.26, 3.91, 2.82], [0.88, 6.26, 2.78], [-0.44, 8.6, 2.76], [0.89, 10.92, 2.86], [6.29, 1.58, 2.79], [4.97, 3.94, 2.78], [3.65, 6.28, 2.81], [2.26, 8.58, 2.78], [4.97, 10.15, 4.91], [10.37, 0.83, 4.93], [9.01, 3.17, 4.92], [7.66, 5.48, 4.9], [6.31, 7.84, 4.92], [7.65, 10.18, 4.9], [-0.46, 0.82, 4.93], [11.7, 3.16, 4.93], [10.35, 5.49, 4.92], [-4.51, 7.84, 4.91], [-3.15, 10.17, 4.92], [2.24, 0.8, 4.92], [0.88, 3.14, 4.92], [-0.46, 5.5, 4.9], [-1.81, 7.84, 4.91], [-0.48, 10.16, 4.93], [4.96, 0.79, 4.94], [3.61, 3.14, 4.93], [2.25, 5.5, 4.92], [0.9, 7.83, 4.93], [2.25, 10.16, 4.92], [7.64, 0.8, 4.94], [6.3, 3.14, 4.93], [4.96, 5.48, 4.91], [3.6, 7.83, 4.93], [3.58, 10.97, 7.06], [9.01, 1.61, 7.08], [7.67, 3.94, 7.07], [6.31, 6.28, 7.09], [4.94, 8.59, 7.01], [6.3, 10.96, 7.04], [11.72, 1.6, 7.08], [10.34, 3.95, 7.06], [9.0, 6.31, 7.04], [7.66, 8.62, 7.04], [-4.52, 10.97, 7.07], [0.89, 1.61, 7.08], [-0.43, 3.95, 7.08], [-1.8, 6.3, 7.07], [-3.18, 8.62, 7.06], [-1.8, 10.98, 7.08], [3.6, 1.61, 7.1], [2.25, 3.94, 7.05], [0.9, 6.29, 7.09], [-0.45, 8.64, 7.08], [0.89, 10.97, 7.09], [6.31, 1.61, 7.1], [4.95, 3.93, 7.09], [3.58, 6.27, 7.1], [2.23, 8.62, 7.08], [4.93, 10.15, 9.08], [10.36, 0.78, 9.19], [9.01, 3.15, 9.21], [7.71, 5.5, 9.15], [6.3, 7.88, 9.18], [7.57, 10.16, 9.14], [-0.45, 0.78, 9.22], [-1.77, 3.22, 9.14], [10.33, 5.55, 9.15], [-4.54, 7.88, 9.25], [-3.16, 10.18, 9.16], [2.22, 0.84, 9.17], [0.9, 3.14, 9.24], [-0.43, 5.53, 9.17], [-1.84, 7.91, 9.16], [-0.44, 10.2, 9.23], [4.95, 0.89, 9.22], [3.63, 3.17, 9.27], [2.22, 5.52, 9.27], [0.86, 7.87, 9.26], [2.27, 10.22, 9.22], [7.67, 0.83, 9.21], [6.32, 3.2, 9.24], [4.93, 5.48, 9.16], [3.54, 7.83, 9.23], [9.05, 1.58, 11.28], [7.71, 4.03, 11.32], [6.35, 6.3, 11.11], [4.88, 8.51, 11.27], [11.75, 1.78, 11.14], [10.47, 4.02, 11.19], [8.99, 6.28, 11.31], [7.55, 8.73, 11.36], [-4.56, 10.9, 11.1], [0.94, 1.58, 11.38], [-0.34, 4.0, 11.34], [-1.84, 6.32, 11.14], [-3.13, 8.68, 11.32], [-1.88, 11.06, 11.22], [3.55, 1.68, 11.4], [2.25, 3.91, 11.25], [0.83, 6.31, 11.37], [-0.56, 8.59, 11.35], [0.94, 11.05, 11.28], [6.42, 1.68, 11.29], [4.96, 4.02, 11.35], [3.53, 6.2, 11.36], [2.14, 8.76, 11.29], [4.96, 11.09, 11.36]]}, "run_times": ["search for forms and paths on the learned potential PET-MAD, 20 runs (95 to 319 atoms): 2 to 4,770 s each on 8 vCPUs (AMD EPYC, AMD EPYC 9755, Intel Xeon).", "search for forms and paths on the learned potential PET-MAD, 3 runs (317 to 319 atoms): 51 to 21,754 s each on 16 vCPUs (AMD EPYC, Intel Xeon Platinum 8488C).", "r²SCAN relaxations of forms, paths and saddles in the DFT code, 51 runs (317 to 319 atoms): 345 to 14,773 s each on 16 vCPUs (AMD EPYC, AMD EPYC 9755, Intel Xeon, Intel Xeon 6975P-C, Intel Xeon Platinum 8259CL, Intel Xeon Platinum 8375C, Intel Xeon Platinum 8488C).", "r²SCAN single point, with a search for lower electronic states, in the DFT code, 10 runs (317 to 319 atoms): 105 to 120 s each on one H100.", "PBEsol stresses of the perfect crystal, for its lattice, in the DFT code (2 atoms): 13 s on 16 vCPUs (AMD EPYC).", "PBEsol single point, with a search for lower electronic states, in the DFT code, 5 runs (317 to 319 atoms): 54 to 62 s each on one H100.", "RPBE stresses of the perfect crystal, for its lattice, in the DFT code (2 atoms): 13 s on 16 vCPUs (AMD EPYC).", "RPBE single point, with a search for lower electronic states, in the DFT code, 5 runs (317 to 319 atoms): 58 to 62 s each on one H100.", "force constants on the learned potential PET-MAD, from which DFT's optimiser starts (319 atoms): 171 s on 8 vCPUs (AMD EPYC 9755).", "r²SCAN relaxations of forms, paths and saddles in the DFT code (319 atoms): 24 s on one H100.", "r²SCAN single point, with a search for lower electronic states, in the DFT code (318 atoms): 100 s on one H200.", "PBEsol single point, with a search for lower electronic states, in the DFT code (318 atoms): 60 s on one H200.", "RPBE single point, with a search for lower electronic states, in the DFT code (318 atoms): 60 s on one H200.", "r²SCAN relaxations of forms, paths and saddles in the DFT code, 10 runs (95 to 96 atoms): 259 to 1,581 s each on 8 vCPUs (AMD EPYC, Intel Xeon).", "r²SCAN single point, with a search for lower electronic states, in the DFT code, 10 runs (95 to 96 atoms): 584 to 1,630 s each on 8 vCPUs (AMD EPYC, AMD EPYC 9755, Intel Xeon).", "PBEsol single point, with a search for lower electronic states, in the DFT code, 6 runs (95 to 96 atoms): 355 to 808 s each on 8 vCPUs (AMD EPYC, AMD EPYC 9755).", "RPBE single point, with a search for lower electronic states, in the DFT code, 6 runs (95 to 96 atoms): 338 to 852 s each on 8 vCPUs (AMD EPYC, AMD EPYC 9755)."]}